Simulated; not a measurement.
{"formula": "BaGd2NiO5", "space_group": "Immm", "property": "band gap", "method": {"name": "HSE06, without phonons or spin–orbit coupling", "program": "dft", "known_error": "In our tests on 44 magnetic insulators of 3d metals, HSE06 missed the measured gap, mostly an edge of absorption, by 0.7 eV on average, and was usually too wide."}, "notes": ["Whether the gap is direct is judged in the zone of the magnetic cell, which is twice as large as the crystal's primitive cell and folds its bands.", "Excitations within a partly filled d shell can absorb light far below this gap.", "HSE06 with spin–orbit coupling isn't set up here for magnets.", "The remaining notes are on the crystal's structure and ground state.", "r²SCAN+U can choose the wrong magnetic order, or give one to a crystal that really has none."], "values": {"band_gap_eV": 3.59, "gap_type": "indirect", "least_direct_gap_eV": 3.79, "band_gap_with_spin_orbit_eV": null, "sizes_of_the_largest_moments_within_atomic_spheres_μB": {"Gd": 6.87, "Ni": 1.63}}, "structure": {"cell": {"a": 3.799, "b": 5.823, "c": 11.474}, "sites": [["Ba", "2a", 0, 0, 0], ["Gd", "4j", 0.5, 0, 0.2969], ["Ni", "2c", 0.5, 0.5, 0], ["O", "2d", 0.5, 0, 0.5], ["O", "8l", 0, 0.2408, 0.3527]], "relaxed_in": "r²SCAN+U (U = 2.4 eV on Ni)", "starting_structure": "a measured one from the Crystallography Open Database"}, "ground_state": {"method": "r²SCAN+U", "program": "dft", "energy_above_hull_meV_per_atom": 0, "band_gap_eV": 2.64, "magnetic_order": "antiferromagnetic"}, "run_times": {"this_property": ["HSE06 single point with band energies (18 atoms, 30 k-points, bands at 5 k-points, spin-polarised): 50 s on 16 vCPUs (AMD EPYC)."]}}